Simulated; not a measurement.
{"formula": "Zr5Si3", "space_group": "P6_3/mcm", "property": "the formation energy and the cohesive energy", "method": {"name": "the RPA on formation and cohesion, starting from the crystal as relaxed in r²SCAN", "program": "VASP 6.6.1", "as_run": ["VASP calculated the energy by the RPA, with exact exchange, on r²SCAN's orbitals, for the structure that r²SCAN relaxed, and moved no atom."], "by_quantity": ["formation energy: RPA; from hcp Zr", "cohesive energy: RPA"], "in_general": "Exact exchange plus correlation in the random-phase approximation (RPA), on r²SCAN's orbitals, for the relaxed crystal, its elements and most free atoms, without vibrations. It takes metals and magnets. In our tests it missed 41 measured formation enthalpies by 0.05 eV per atom on average, and r²SCAN by 0.07. Twelve light insulators' cohesive energies were 0.1 to 0.4 eV per atom below the measurements in Goldzak et al. (2022). VASP gives the exchange and correlation energies. In a second check, our DFT code repeats them for the crystal and most elements, but no free atom. Our own scripts combine and extrapolate runs with several cutoffs, k-meshes, boxes and frozen cores.", "caveats": ["The error is judged from the changes with the k-mesh and from tests against a second program. The cohesive energy's error also has an allowance for the free atoms, which is largest, and partly a guess, for an open d shell. Both errors leave out the RPA's own error.", "The RPA's orbitals, r²SCAN's and not PBEsol's, were chosen here partly because they matched measured energies and volumes slightly better, in tests that may have included this crystal."]}, "notes": ["VASP calculated the energy by the RPA, with exact exchange, on r²SCAN's orbitals, for the structure that r²SCAN relaxed, and moved no atom.", "The error is judged from the changes with the k-mesh and from tests against a second program. The cohesive energy's error also has an allowance for the free atoms, which is largest, and partly a guess, for an open d shell. Both errors leave out the RPA's own error. Between two forms of one formula the elements cancel, which usually leaves an error of 0.01 to 0.025 eV per atom. The calculations went as far as 24 k-points for Zr₅Si₃."], "values": {"formation_energy_by_the_RPA_in_eV_per_atom": "-0.83 (from hcp Zr)", "cohesive_energy_by_the_RPA_in_eV_per_atom": 6.22}, "structure": {"cell": {"a": 7.997, "c": 5.573}, "sites": [["Zr", "4d", "1/3", "2/3", 0], ["Zr", "6g", 0.2543, 0, 0.25], ["Si", "6g", 0.6112, 0, 0.25]], "relaxed_in": "r²SCAN", "starting_structure": "a measured one from the Crystallography Open Database"}, "notes_on_the_results": {"notes": ["Formation energy by the RPA: −0.83 ± 0.04 eV per atom, from hcp Zr (space group P6_3/mmc) and Si (space group Fd-3m), whose energies were found beforehand. Solid Zr and Si are as r²SCAN+rVV10 relaxed them.", "r²SCAN itself gives a formation energy of −0.868 eV per atom, from ω-Zr (space group P6/mmm, lower in r²SCAN than its usual form). From the RPA's forms of the elements it would give about −0.88.", "Cohesive energy by the RPA: 6.22 ± 0.17 eV per atom, from free atoms, without zero-point motion. For comparison, it gives 5.9 ± 0.3 for hcp Zr and 4.46 for Si, in eV per atom.", "r²SCAN itself gives a cohesive energy of 6.17 eV per atom. On the same structure as the RPA, exact exchange alone gives 2.9 eV per atom."], "on_the_method": {"uncertainty_of_the_calculation": {"formation energy": "0.04 eV per atom", "cohesive energy": "0.17 eV per atom"}}}, "run_times": {"this_calculation": ["Choice of k-meshes: 1 s on 4 vCPUs (Intel Xeon).", "VASP, r²SCAN ground state (16 atoms, 12×12×12 k-mesh): 14 min on 16 vCPUs (AMD EPYC).", "VASP, RPA@r²SCAN total energy with its ground state (16 atoms, 2×2×2 k-mesh, 460 eV cutoff, all bands, 307 eV response cutoff): 7.1 h on 32 vCPUs (Intel Xeon).", "VASP, EXX@r²SCAN energy with its ground state, 2 runs (16 atoms, 12 k-points): 2.7 to 3.1 min each on 16 vCPUs (AMD EPYC).", "VASP, RPA@r²SCAN total energy at reduced cutoffs with its ground state, 3 runs (16 atoms, 380 eV cutoff, bands to 194 eV, 132 eV response cutoff): from 19 min (2×2×2 k-mesh) to 83 min (24 k-points) on 32 vCPUs (AMD EPYC), summing to 2.1 h.", "Together these used 301 vCPU-hours."]}}